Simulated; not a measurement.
{"formula": "NdB2C2", "space_group": "P4/mbm", "property": "Seebeck coefficient against doping and temperature", "of": {"carriers": "electrons"}, "method": {"name": "Boltzmann equation at a constant relaxation time, on r²SCAN's bands with spin–orbit coupling", "program": "VASP 6.6.1 and BoltzTraP2 26.3.1", "known_error": "In our tests on six undoped semimetals at 300 K, it had the wrong sign in four, and missed the measured coefficients by 9 to 177 μV/K. In later tests with our DFT code on ScAs and WSi₂, whose bands overlap by over 1 eV, it had the right signs, and missed their small coefficients by up to 7 μV/K. Our only test on a doped crystal whose bands overlap by over 0.1 eV in r²SCAN was Cu₃SbSe₄, which is really a semiconductor, and there it missed measured coefficients by up to 340 μV/K."}, "notes": ["The bands are VASP's, with its own PAW files, since our DFT code can't give spin–orbit coupling with the PAW files that we made to hold 4f in the core. So their gap without the coupling can differ from the ground state's.", "Each mass is that of one parabolic band with as many electrons and the same conductivity or Seebeck coefficient. Those are of the electrons alone, and count the undoped crystal's own among them.", "The values without an axis are for grains of all orientations side by side.", "While one sign of carrier conducts, the coefficient depends on how the relaxation time changes with energy, and not on its length. The second set of values has scattering in proportion to the density of states, which in doped crystals missed measurements by more, nearly always falling short, and sometimes had the wrong sign. Among undoped semimetals it had the measured sign in CoSi, NbP, NbAs, TaAs and ScAs, but on r²SCAN's bands not in Fe₂VAl.", "Doping only moves the Fermi level in the static crystal's bands, which is crude at 10²¹ per cm³. Phonon drag and polarons are left out, and whether the crystal can be so doped or so heated isn't calculated.", "The remaining notes are on the crystal's structure and ground state.", "Nd is calculated as trivalent, with its 4f electrons held in the core, so their moment and levels are left out. Its PAW file is pslibrary's, regenerated with an added f projector that was set by agreement with VASP."], "caution": "Some of these results are doubtful; see the notes after them.", "values": {"seebeck_coefficient_microvolt_per_K": null}, "structure": {"cell": {"a": 5.379, "c": 3.835}, "sites": [["Nd", "2a", 0, 0, 0], ["B", "4h", 0.1378, 0.6378, 0.5], ["C", "4h", 0.3391, 0.8391, 0.5]], "relaxed_in": "r²SCAN", "starting_structure": "a measured one from the Crystallography Open Database"}, "ground_state": {"method": "r²SCAN", "program": "our DFT code", "energy_above_hull_meV_per_atom": 0, "magnetic_order_without_4f_moments": "none"}, "notes_on_the_results": {"notes": ["The interpolation misses further points by about 17 meV, which is more than our check allows. So the figures are only a guide, and aren't counted as this crystal's values.", "The undoped crystal's own electrons and holes change the coefficient by 10 μV/K or more up to 10²¹ per cm³ at 300 K, up to 10²¹ at 600 K and up to 10²¹ at 900 K, and the second set's often at heavier doping and lower temperature too. Those values hang on the overlap, and on giving electrons and holes the same relaxation time. r²SCAN can close a real gap.", "The bands have an overlap of 1.90 eV, against an overlap of 1.90 eV without spin–orbit coupling. A narrow gap or an overlap can change much with the method, and these results with it. The 4f electrons of Nd are held in the core. That leaves out their moments, which would scatter the carriers, and their levels, which may lie in the gap and trap them.", "Within 0.3 eV of their bottom, the conduction bands have minima at R (2 valleys). Valleys with a barrier of under 15 meV between them count as one.", "BoltzTraP2 interpolated the bands from 773 k-points that symmetry leaves distinct, and misses further points in and around the overlap by about 17 meV.", "If the real crystal has a gap, even HSE06 may leave it too narrow or closed, since the structure was relaxed without one, which can move the bonds that set it.", "The undoped values hang on the overlap, and the coefficient above all on the assumption that electrons and holes have the same relaxation time.", "The highest power factor is sought among the dopings of 10¹⁷ to 10²¹ per cm³ that give the coefficient the carriers' own sign, and leave the Fermi level within 0.5 eV of the overlap. At 300, 600 and 900 K it is still rising at one of those limits. At 300, 600 and 900 K its coefficient is under 100 μV/K in size, so the carriers' own conduction of heat would leave a poor thermoelectric."]}, "run_times": {"this_property": ["VASP, r²SCAN single point, 2 runs (10 atoms): 14 s (48 k-points, light settings) and 51 s (432 k-points) on 4 vCPUs (AMD EPYC).", "VASP, r²SCAN single point with band energies (10 atoms, 384 k-points, bands at 118 k-points): 2.2 min on 4 vCPUs (AMD EPYC).", "VASP, r²SCAN+SOC single point with band energies, 4 runs (10 atoms, 448 k-points): from 6.1 min (bands at 48 k-points) to 17 min (bands at 237 k-points) on 16 vCPUs, summing to 47 min.", "BoltzTraP2, band interpolation and Boltzmann transport (10 atoms, 18 bands, 773 irreducible k-points): 30 s on 4 vCPUs (Intel Xeon).", "BoltzTraP2, band interpolation and search for valleys (10 atoms, 18 bands, 773 irreducible k-points): 21 s on 4 vCPUs (Intel Xeon).", "Together these used 13 vCPU-hours."]}}